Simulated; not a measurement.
{"subject": "A step of wet etching: the Si–C bond of SiF₃–C₂H₅, attacked in water by HF₂⁻, with 3 further water molecules", "context": "The cluster is a free molecule that stands for one site of a low-k film, as made or after a plasma, with no lattice to hold it. The etchant is met in buffered and dilute HF. Clusters and etchants are crossed systematically, so this needn't be a workable etch, and one step's rate isn't a film's etch rate.", "cluster_smiles": "C[CH2:2][Si:1](F)(F)F", "etchant_smiles": "[F-:3].F", "numbered_atoms": "1 is the centre, 2 leaves it, and 3 or an atom like it attacks. Protons on N, O, S and halogens are free to move, so the names are of the starting forms.", "total_charge": -1, "method": {"search": "A learned potential (OrbMol-v2), with a correction for the solvent that we fitted to DFT, searched at random for the complexes, intermediates and saddles, with protons passing directly or by way of the other molecules. It kept only paths on which the named etchant breaks the named bond, though a water may bind the centre too, and which leave the cluster's other bonds whole. So an attack by another of the molecules, on another bond or on a capping group may be faster. Most of that search ran on a quicker network that we taught to copy the potential, which then refined the lowest. All structures are closed shells, so no path by way of radicals, or of the solid's own electrons and holes, was searched.", "structures_and_vibrations": "B3LYP-D4 in PySCF, in a C-PCM continuum of water with SMD's radii (but at least 2 Å for metals), then converged the lowest candidates, followed each saddle downhill to both its ends by relaxations in short steps, and gave the vibrations, by differences of its forces. Its basis is def2-SVP on H to F, and def2-TZVP on heavier atoms without the main groups' f functions, with diffuse functions on N, chalcogens and halogens. Every structure, vibration and energy here is from DFT or beyond. ", "energies": "Final energies are single points by PySCF, in the def2-TZVPD basis with density fitting, in SMD's continuum of water at 25 °C, with SMD18's radii for Br and I and at least 2 Å for each metal. Elements past Kr have def2's scalar-relativistic core potentials, and there is no other relativity, no spin–orbit coupling and no counterpoise correction. The second continuum is C-PCM, with 1.2 times the van der Waals radii (1.32 Å for H, and at least 2.4 Å for metals) and no surface tensions. The values in a vacuum are on the same structures. There most ions with two or more negative charges don't bind their last electrons, which only the basis holds in. CCSD(T) is a composite estimate of its basis limit in a vacuum, with ωB97M-V's solvation energy added: Hartree–Fock in quadruple zeta, MP2's correlation extrapolated from triple and quadruple zeta (both by PySCF), and Psi4's DLPNO-CCSD(T) less its local MP2 in triple zeta, with its normal cut-offs, but for a tight one on pairs and looser ones on triples. The bases are jun-cc-pV(n+d)Z for H, B to F and Al to Cl, cc-pwCVnZ for the d block, and aug-cc-pwCVnZ less its highest diffuse shell for the heavier p block, with core potentials from Cu on. The d block's outer cores and the heavier p block's d shells are correlated, and other cores are frozen. On 14 small reactions of ours, the local approximation was 0.014 eV (0.6% of their mean size) from canonical CCSD(T) on average, and at most 0.04 eV (3%), and bound every complex a little too weakly.", "charges_and_bond_orders": "Charges, Wiberg's bond orders (both in intrinsic atomic orbitals) and frontier levels are ωB97M-V's in SMD. Atoms are numbered by their lines in that point's own structure, and angles are in degrees.", "free_energies": "A free energy adds to each method's energy the zero-point and thermal terms of a rigid rotor and harmonic oscillator, with Grimme's free-rotor entropy for soft modes, at 1 mol/L. Each state is the lowest arrangement that was found for it, with no symmetry number or entropy of conformers, so values are for one bond. Changes of conformer and of hydrogen bonds, the moves of protons away from an intermediate's centre or within the reactants' and products' complexes, and a metal's uptake of water are all taken to be fast.", "barriers_and_rates": "The barrier is the largest rise in free energy along the path, from the separate reactants, their complex, or any intermediate that is reached before that rise's top. B3LYP-D4, with estimated thermal terms, judges which minima off the path are so reached. But where such a minimum seemed deep enough to raise the barrier, and its way in lay within about 30 kJ/mol of that top, ωB97M-V at 25 °C settles it for all methods. Every method's barrier is along the path that is lowest by ωB97M-V, which needn't be its own lowest. Rates are Eyring's, with no tunnelling or recrossing. The continuum is that of pure water at 25 °C at every temperature, which is a rough stand-in for a hot or concentrated bath, and its own entropy is counted in the energy. Bringing molecules together costs a gas's entropy here, so a barrier from the separate reactants probably grows too fast with temperature, by roughly 15 kJ/mol in 100 K, and these rates give no reliable activation energy."}, "known_errors": "These calculations missed their check against measurements, in every method. On 31 measured rates of molecules in water, ωB97M-V's barriers are 13 kJ/mol (17%) off on average, which is over a hundredfold in rate. It orders 49 of 53 clearly different pairs of molecules' rates rightly, but its differences are about as far off as the measured ones are large. Against 19 etch rates of Si, Ge and their compounds, each taken as one site's barrier, it's 27 kJ/mol (30%) off, and orders only 16 of 21 clear pairs rightly, so it doesn't predict selectivities. Its 22 activation energies are 30 kJ/mol (51%) too low on average. No molecule tested an oxidation, fluoride's attack on Si, or any bond of Si or Ge but Si–O, and nothing tested HfO₂, ZrO₂, a low-k film or any III–V compound but AlN. In our own tests, three new searches in place of the one, with an earlier and less thorough way of following them up, moved 102 barriers by 4 kJ/mol (6%) on average, 13 of them by over 10, and by at most 26. Converging and vibrating the structures again in a triple-zeta basis on every atom moved 21 smaller cases' barriers by 1.2 kJ/mol (1.4%) on average, and by at most 4. The forces leave out the grid's response. Adding it, on a finer grid, moved 34 structures' free energies by 0.3 kJ/mol on average (0.4% of a typical barrier), and by at most 3.", "separate_reactants": {"about": "The zero of every level is the cluster alone at 1 mol/L, and the etchant together with its waters at 1 mol/L, each in the continuum. The etchant's waters are arranged as in a further search, for forms with fewer hydrogen bonds, whose softer vibrations lower the free energy. ", "cluster": {"centre": "Si3", "centre's_charge": 2.03, "centre's_neighbours": [{"atoms": "Si3–C2", "group": "CH₂(C), which leaves", "length_ang": 1.823, "bond_order": 0.83, "charge": -0.77}, {"atoms": "Si3–F4", "group": "F", "length_ang": 1.6, "bond_order": 0.65, "charge": -0.57, "hydrogen_bonds_accepted": 0, "angle_from_the_leaving_atom": 113}, {"atoms": "Si3–F5", "group": "F", "length_ang": 1.6, "bond_order": 0.65, "charge": -0.57, "hydrogen_bonds_accepted": 0, "angle_from_the_leaving_atom": 114}, {"atoms": "Si3–F6", "group": "F", "length_ang": 1.599, "bond_order": 0.66, "charge": -0.57, "hydrogen_bonds_accepted": 0, "angle_from_the_leaving_atom": 113}], "highest_filled_eV": -11.479, "lowest_empty_eV": 0.902}, "etchant_with_its_waters": {"molecules": "HF₂⁻ + 3 H₂O", "highest_filled_eV": -11.33, "imaginary_modes_counted_as_real_per_cm": ["52i"]}}, "mechanism": "associative: the centre takes a new group, and the bond breaks afterwards", "lowest_path_found": [{"point": "the reactants' complex", "molecules": "SiC₂H₅F₃ + HF₂⁻ + 3 H₂O", "free_energy_at_25_C_kJ_per_mol": {"ωB97M-V": 35.3, "PBE0-D3(BJ)": 35.7, "r²SCAN-D4": 29.6, "LC-ωPBE-D3(BJ)": 39.1, "CCSD(T)": 41.6, "ωB97M-V in C-PCM": 37.1}, "energy_without_thermal_terms_by_ωB97M-V_kJ_per_mol": -27.6, "centre": "Si3", "centre's_charge": 2.01, "centre's_neighbours": [{"atoms": "Si3–C2", "group": "CH₂(C), which leaves", "length_ang": 1.824, "bond_order": 0.83, "charge": -0.76}, {"atoms": "Si3–F4", "group": "F", "length_ang": 1.607, "bond_order": 0.64, "charge": -0.58, "hydrogen_bonds_accepted": 0, "angle_from_the_leaving_atom": 111}, {"atoms": "Si3–F5", "group": "F", "length_ang": 1.598, "bond_order": 0.66, "charge": -0.57, "hydrogen_bonds_accepted": 0, "angle_from_the_leaving_atom": 115}, {"atoms": "Si3–F6", "group": "F", "length_ang": 1.599, "bond_order": 0.65, "charge": -0.57, "hydrogen_bonds_accepted": 0, "angle_from_the_leaving_atom": 115}]}, {"point": "saddle 1", "what": "Between the two ends of its descents, Si3–F8 forms.", "unstable_mode_per_cm": "84i", "that_mode_mostly_changes": ["Si3–F8"], "free_energy_at_25_C_kJ_per_mol": {"ωB97M-V": 41.1, "PBE0-D3(BJ)": 45.4, "r²SCAN-D4": 37.5, "LC-ωPBE-D3(BJ)": 49.1, "CCSD(T)": 48.6, "ωB97M-V in C-PCM": 41.9}, "energy_without_thermal_terms_by_ωB97M-V_kJ_per_mol": -29.3, "centre": "Si3", "centre's_charge": 1.97, "centre's_neighbours": [{"atoms": "Si3–C2", "group": "CH₂(C), which leaves", "length_ang": 1.841, "bond_order": 0.81, "charge": -0.74}, {"atoms": "Si3–F4", "group": "F", "length_ang": 1.636, "bond_order": 0.59, "charge": -0.61, "hydrogen_bonds_accepted": 0, "angle_from_the_leaving_atom": 103}, {"atoms": "Si3–F5", "group": "F", "length_ang": 1.607, "bond_order": 0.65, "charge": -0.57, "hydrogen_bonds_accepted": 0, "angle_from_the_leaving_atom": 119}, {"atoms": "Si3–F6", "group": "F", "length_ang": 1.608, "bond_order": 0.64, "charge": -0.58, "hydrogen_bonds_accepted": 0, "angle_from_the_leaving_atom": 120}, {"atoms": "Si3–F8", "group": "F", "length_ang": 2.358, "bond_order": 0.16, "charge": -0.61, "hydrogen_bonds_accepted": 2, "angle_from_the_leaving_atom": 85}]}, {"point": "intermediate 1", "what": "an adduct", "molecules": "SiC₂H₅F₄⁻ + HF + 3 H₂O", "free_energy_at_25_C_kJ_per_mol": {"ωB97M-V": 15.2, "PBE0-D3(BJ)": 18.5, "r²SCAN-D4": 9.2, "LC-ωPBE-D3(BJ)": 22.3, "CCSD(T)": 22.7, "ωB97M-V in C-PCM": 15.3}, "energy_without_thermal_terms_by_ωB97M-V_kJ_per_mol": -62.4, "centre": "Si3", "centre's_charge": 1.95, "centre's_neighbours": [{"atoms": "Si3–C2", "group": "CH₂(C), which leaves", "length_ang": 1.87, "bond_order": 0.77, "charge": -0.74}, {"atoms": "Si3–F4", "group": "F", "length_ang": 1.66, "bond_order": 0.57, "charge": -0.59, "hydrogen_bonds_accepted": 1, "angle_from_the_leaving_atom": 121}, {"atoms": "Si3–F5", "group": "F", "length_ang": 1.755, "bond_order": 0.46, "charge": -0.63, "hydrogen_bonds_accepted": 1, "angle_from_the_leaving_atom": 91}, {"atoms": "Si3–F6", "group": "F", "length_ang": 1.649, "bond_order": 0.6, "charge": -0.6, "hydrogen_bonds_accepted": 0, "angle_from_the_leaving_atom": 122}, {"atoms": "Si3–F7", "group": "F", "length_ang": 1.703, "bond_order": 0.52, "charge": -0.65, "hydrogen_bonds_accepted": 0, "angle_from_the_leaving_atom": 97}]}, {"point": "saddle 2", "what": "Between the two ends of its descents, Si3–F7 forms and H19 moves from F7 to O9.", "unstable_mode_per_cm": "219i", "that_mode_mostly_changes": ["O9–H19", "F7–H19", "Si3–F7"], "free_energy_at_25_C_kJ_per_mol": {"ωB97M-V": 45.7, "PBE0-D3(BJ)": 56.5, "r²SCAN-D4": 37.2, "LC-ωPBE-D3(BJ)": 57.2, "CCSD(T)": 59.6, "ωB97M-V in C-PCM": 46.2}, "energy_without_thermal_terms_by_ωB97M-V_kJ_per_mol": -34.4, "centre": "Si3", "centre's_charge": 1.91, "centre's_neighbours": [{"atoms": "Si3–C2", "group": "CH₂(C), which leaves", "length_ang": 1.888, "bond_order": 0.72, "charge": -0.74}, {"atoms": "Si3–F4", "group": "F", "length_ang": 1.688, "bond_order": 0.53, "charge": -0.64, "hydrogen_bonds_accepted": 0, "angle_from_the_leaving_atom": 98}, {"atoms": "Si3–F5", "group": "F", "length_ang": 1.722, "bond_order": 0.49, "charge": -0.61, "hydrogen_bonds_accepted": 1, "angle_from_the_leaving_atom": 99}, {"atoms": "Si3–F6", "group": "F", "length_ang": 1.691, "bond_order": 0.53, "charge": -0.65, "hydrogen_bonds_accepted": 0, "angle_from_the_leaving_atom": 100}, {"atoms": "Si3–F7", "group": "F", "length_ang": 2.218, "bond_order": 0.22, "charge": -0.57, "hydrogen_bonds_accepted": 1, "angle_from_the_leaving_atom": 178}, {"atoms": "Si3–F8", "group": "F", "length_ang": 1.714, "bond_order": 0.5, "charge": -0.61, "hydrogen_bonds_accepted": 1, "angle_from_the_leaving_atom": 101}], "other_changing_bonds": [{"atoms": "F7–H19", "length_ang": 1.145, "bond_order": 0.4}, {"atoms": "O9–H19", "length_ang": 1.206, "bond_order": 0.42}]}, {"point": "intermediate 2", "what": "an adduct", "molecules": "SiC₂H₅F₅²⁻ + H₃O⁺ + 2 H₂O", "free_energy_at_25_C_kJ_per_mol": {"ωB97M-V": 44.5, "PBE0-D3(BJ)": 55.6, "r²SCAN-D4": 36.0, "LC-ωPBE-D3(BJ)": 56.1, "CCSD(T)": 58.5, "ωB97M-V in C-PCM": 50.5}, "energy_without_thermal_terms_by_ωB97M-V_kJ_per_mol": -45.6, "centre": "Si3", "centre's_charge": 1.89, "centre's_neighbours": [{"atoms": "Si3–C2", "group": "CH₂(C), which leaves", "length_ang": 1.918, "bond_order": 0.69, "charge": -0.72}, {"atoms": "Si3–F4", "group": "F", "length_ang": 1.712, "bond_order": 0.5, "charge": -0.66, "hydrogen_bonds_accepted": 0, "angle_from_the_leaving_atom": 98}, {"atoms": "Si3–F5", "group": "F", "length_ang": 1.806, "bond_order": 0.43, "charge": -0.59, "hydrogen_bonds_accepted": 1, "angle_from_the_leaving_atom": 176}, {"atoms": "Si3–F6", "group": "F", "length_ang": 1.764, "bond_order": 0.45, "charge": -0.62, "hydrogen_bonds_accepted": 1, "angle_from_the_leaving_atom": 91}, {"atoms": "Si3–F7", "group": "F", "length_ang": 1.72, "bond_order": 0.49, "charge": -0.67, "hydrogen_bonds_accepted": 0, "angle_from_the_leaving_atom": 95}, {"atoms": "Si3–F8", "group": "F", "length_ang": 1.766, "bond_order": 0.45, "charge": -0.63, "hydrogen_bonds_accepted": 1, "angle_from_the_leaving_atom": 93}]}, {"point": "saddle 3", "what": "Between the two ends of its descents, Si3–C2 breaks and H23 moves from O11 to C2.", "unstable_mode_per_cm": "1277i", "that_mode_mostly_changes": ["O11–H23", "C2–H23"], "free_energy_at_25_C_kJ_per_mol": {"ωB97M-V": 119.8, "PBE0-D3(BJ)": 127.3, "r²SCAN-D4": 101.9, "LC-ωPBE-D3(BJ)": 130.8, "CCSD(T)": 135.9, "ωB97M-V in C-PCM": 121.1}, "energy_without_thermal_terms_by_ωB97M-V_kJ_per_mol": 41.2, "centre": "Si3", "centre's_charge": 1.96, "centre's_neighbours": [{"atoms": "Si3–C2", "group": "CH₂(C), which leaves", "length_ang": 2.195, "bond_order": 0.4, "charge": -0.74}, {"atoms": "Si3–F4", "group": "F", "length_ang": 1.698, "bond_order": 0.51, "charge": -0.65, "hydrogen_bonds_accepted": 0, "angle_from_the_leaving_atom": 87}, {"atoms": "Si3–F5", "group": "F", "length_ang": 1.695, "bond_order": 0.51, "charge": -0.65, "hydrogen_bonds_accepted": 0, "angle_from_the_leaving_atom": 85}, {"atoms": "Si3–F6", "group": "F", "length_ang": 1.698, "bond_order": 0.52, "charge": -0.65, "hydrogen_bonds_accepted": 0, "angle_from_the_leaving_atom": 175}, {"atoms": "Si3–F7", "group": "F", "length_ang": 1.722, "bond_order": 0.48, "charge": -0.62, "hydrogen_bonds_accepted": 1, "angle_from_the_leaving_atom": 91}, {"atoms": "Si3–F8", "group": "F", "length_ang": 1.715, "bond_order": 0.49, "charge": -0.64, "hydrogen_bonds_accepted": 0, "angle_from_the_leaving_atom": 94}], "other_changing_bonds": [{"atoms": "C2–H23", "length_ang": 1.418, "bond_order": 0.35}, {"atoms": "O11–H23", "length_ang": 1.214, "bond_order": 0.43}]}, {"point": "the products' complex", "molecules": "SiHOF₄⁻ + C₂H₆ + HF + 2 H₂O", "free_energy_at_25_C_kJ_per_mol": {"ωB97M-V": -89.3, "PBE0-D3(BJ)": -80.3, "r²SCAN-D4": -97.6, "LC-ωPBE-D3(BJ)": -80.7, "CCSD(T)": -87.9, "ωB97M-V in C-PCM": -96.4}, "energy_without_thermal_terms_by_ωB97M-V_kJ_per_mol": -162.9, "centre": "Si3", "centre's_charge": 2.06, "centre's_neighbours": [{"atoms": "Si3–C2", "group": "CH₃(C), which leaves", "length_ang": 4.133, "bond_order": 0, "charge": -0.47}, {"atoms": "Si3–F4", "group": "F", "length_ang": 1.638, "bond_order": 0.6, "charge": -0.6, "hydrogen_bonds_accepted": 0}, {"atoms": "Si3–F5", "group": "F", "length_ang": 1.685, "bond_order": 0.52, "charge": -0.65, "hydrogen_bonds_accepted": 0}, {"atoms": "Si3–F6", "group": "F", "length_ang": 1.637, "bond_order": 0.59, "charge": -0.6, "hydrogen_bonds_accepted": 0}, {"atoms": "Si3–F7", "group": "F", "length_ang": 1.691, "bond_order": 0.52, "charge": -0.65, "hydrogen_bonds_accepted": 0}, {"atoms": "Si3–O10", "group": "OH", "length_ang": 1.667, "bond_order": 0.67, "charge": -0.84, "hydrogen_bonds_accepted": 1}]}], "barrier": {"at_25_C_kJ_per_mol": {"ωB97M-V": 119.8, "PBE0-D3(BJ)": 127.3, "r²SCAN-D4": 101.9, "LC-ωPBE-D3(BJ)": 130.8, "CCSD(T)": 135.9, "ωB97M-V in C-PCM": 121.1}, "range_over_the_methods_kJ_per_mol": 34.0, "that_range_as_percent_of_ωB97M-V's_barrier": 28, "by_ωB97M-V_it_runs": "from the separate reactants to saddle 3", "its_parts_by_ωB97M-V_kJ_per_mol": {"energy_in_a_vacuum": 74.0, "the_continuum": -32.8, "zero_point_energy": 9.1, "thermal_enthalpy": -9.2, "minus_T_times_entropy": 78.6}, "the_same_rise_by_the_structures'_B3LYP-D4_kJ_per_mol": 146.9}, "rates": [{"celsius": 25, "barrier_by_ωB97M-V_kJ_per_mol": 119.8, "log10_of_the_rate_per_second_with_1_mol_per_L_of_etchant": {"ωB97M-V": -8.2, "PBE0-D3(BJ)": -9.5, "r²SCAN-D4": -5.1, "LC-ωPBE-D3(BJ)": -10.1, "CCSD(T)": -11.0, "ωB97M-V in C-PCM": -8.4}, "log10_of_the_dilute_rate_constant_from_the_separate_reactants_by_ωB97M-V_L_per_mol_s": -8.2}, {"celsius": 80, "barrier_by_ωB97M-V_kJ_per_mol": 133.0, "log10_of_the_rate_per_second_with_1_mol_per_L_of_etchant": {"ωB97M-V": -6.8, "PBE0-D3(BJ)": -7.9, "r²SCAN-D4": -4.2, "LC-ωPBE-D3(BJ)": -8.4, "CCSD(T)": -9.2, "ωB97M-V in C-PCM": -7.0}}], "another_path": {"mechanism": "associative: the centre takes a new group, and the bond breaks afterwards", "points": ["the reactants' complex", "saddle 1", "intermediate 1", {"point": "saddle 4", "what": "Between the two ends of its descents, Si3–F8 forms, Si3–C2 breaks and H17 moves from F8 to C2.", "unstable_mode_per_cm": "966i", "that_mode_mostly_changes": ["F8–H17", "C2–H17"], "free_energy_at_25_C_kJ_per_mol": {"ωB97M-V": 130.9, "PBE0-D3(BJ)": 132.4, "r²SCAN-D4": 111.9, "LC-ωPBE-D3(BJ)": 136.3, "CCSD(T)": 140.3, "ωB97M-V in C-PCM": 134.1}, "energy_without_thermal_terms_by_ωB97M-V_kJ_per_mol": 64.5, "centre": "Si3", "centre's_charge": 2.02, "centre's_neighbours": [{"atoms": "Si3–C2", "group": "CH₃(C), which leaves", "length_ang": 2.06, "bond_order": 0.43, "charge": -0.68}, {"atoms": "Si3–F4", "group": "F", "length_ang": 1.628, "bond_order": 0.61, "charge": -0.6, "hydrogen_bonds_accepted": 0, "angle_from_the_leaving_atom": 111}, {"atoms": "Si3–F5", "group": "F", "length_ang": 1.632, "bond_order": 0.61, "charge": -0.59, "hydrogen_bonds_accepted": 0, "angle_from_the_leaving_atom": 140}, {"atoms": "Si3–F6", "group": "F", "length_ang": 1.665, "bond_order": 0.55, "charge": -0.62, "hydrogen_bonds_accepted": 0, "angle_from_the_leaving_atom": 86}, {"atoms": "Si3–F7", "group": "F", "length_ang": 1.659, "bond_order": 0.55, "charge": -0.62, "hydrogen_bonds_accepted": 0, "angle_from_the_leaving_atom": 87}, {"atoms": "Si3–F8", "group": "F", "length_ang": 2.799, "bond_order": 0.04, "charge": -0.61, "hydrogen_bonds_accepted": 3, "angle_from_the_leaving_atom": 61}], "other_changing_bonds": [{"atoms": "C2–H17", "length_ang": 1.323, "bond_order": 0.46}, {"atoms": "F8–H17", "length_ang": 1.252, "bond_order": 0.3}]}, "the products' complex"], "barrier_at_25_C_kJ_per_mol": {"ωB97M-V": 130.9, "PBE0-D3(BJ)": 132.4, "r²SCAN-D4": 111.9, "LC-ωPBE-D3(BJ)": 136.3, "CCSD(T)": 140.3, "ωB97M-V in C-PCM": 134.1}}, "net_reaction": {"about": "That bond's reaction with the neutral reagent, between separate molecules in the continuum with no explicit water, each at 1 mol/L but for water, which is pure. Against eight measured equilibria, ωB97M-V's net reactions are 28 kJ/mol (109%) too favourable for the four in which HF replaces a borate's OH, and 6 (47%) off on average for the rest. Against the NBS tables (Wagman et al., J. Phys. Chem. Ref. Data 11, Suppl. 2, 1982), ωB97M-V in SMD hydrates a lone HF 14 kJ/mol (43%) too weakly, and a water 4 kJ/mol (16%) too strongly, which by itself makes the side with HF too high.", "smiles": "CC[Si](F)(F)F + F >> CC + F[Si](F)(F)F", "free_energy_at_25_C_kJ_per_mol": {"ωB97M-V": -101.2, "PBE0-D3(BJ)": -95.3, "r²SCAN-D4": -109.9, "LC-ωPBE-D3(BJ)": -93.6, "CCSD(T)": -107.6, "ωB97M-V in C-PCM": -106.2}, "energy_without_thermal_terms_by_ωB97M-V_kJ_per_mol": -98.8}, "other_saddles_or_held_points": {"about": "These are the structures' own B3LYP-D4 energies, with no thermal terms, above the reactants' complex. None is on the paths above.", "list": [{"between": ["the reactants' complex", "an adduct"], "is_a_saddle": true, "energy_kJ_per_mol": 48.7, "changing_bonds_ang": ["Si–F 2.60", "Si–O 2.00"]}, {"between": ["the products' complex", "an adduct"], "is_a_saddle": true, "energy_kJ_per_mol": 115.5, "changing_bonds_ang": ["C–Si 2.19", "C–H 1.39", "F–H 1.73", "F–H 1.17"]}]}, "starts_in_the_search": 8040, "series": ["SiF₃ bound to an organic group, in which what changes is the group that leaves", "SiF₃–C₂H₅ with each etchant"], "structures_ang": {"the separate cluster": ["C 1.249 0.736 0.017", "C -0.273 0.627 -0.190", "Si -0.954 -1.040 0.101", "F -0.321 -2.160 -0.850", "F -0.717 -1.578 1.589", "F -2.534 -1.128 -0.132", "H 1.799 0.067 -0.662", "H 1.586 1.765 -0.180", "H 1.536 0.480 1.049", "H -0.554 0.911 -1.220", "H -0.815 1.319 0.478"], "the reactants' complex": ["C -0.231 0.108 -2.212", "C 0.728 0.132 -1.008", "Si 1.785 -1.348 -0.878", "F 2.720 -1.509 -2.175", "F 2.820 -1.335 0.339", "F 0.999 -2.739 -0.810", "F -1.912 -1.602 0.979", "F 0.196 -1.549 1.855", "O -0.861 2.552 1.486", "O -2.719 0.832 0.253", "O 1.136 0.847 2.518", "H -0.941 -0.731 -2.144", "H 0.310 0.016 -3.166", "H -0.817 1.040 -2.249", "H 1.409 0.999 -1.065", "H 0.173 0.237 -0.065", "H 0.809 -0.053 2.272", "H -0.157 1.961 1.834", "H -0.864 -1.578 1.412", "H -2.599 0.889 -0.706", "H -2.431 -0.083 0.490", "H -1.499 1.948 1.045", "H 1.944 0.966 1.997"], "saddle 1": ["C -0.210 -0.061 -2.071", "C 0.879 0.307 -1.045", "Si 1.974 -1.111 -0.620", "F 2.893 -1.294 -1.961", "F 3.159 -0.900 0.445", "F 1.372 -2.601 -0.568", "F 1.165 0.715 2.771", "F 0.800 -1.138 1.425", "O -0.633 2.656 1.856", "O -2.513 1.186 0.383", "O -1.796 -1.394 0.984", "H 0.222 -0.461 -3.002", "H -0.803 0.829 -2.335", "H -0.902 -0.816 -1.670", "H 1.548 1.078 -1.467", "H 0.432 0.735 -0.139", "H -0.821 -1.338 1.140", "H 0.005 1.989 2.176", "H 1.011 -0.122 2.171", "H -2.333 1.316 -0.560", "H -2.272 0.241 0.556", "H -1.286 2.140 1.330", "H -1.891 -1.958 0.202"], "intermediate 1": ["C -0.659 -2.019 -1.269", "C -0.870 -1.262 0.045", "Si 0.358 -1.485 1.438", "F 1.764 -0.604 1.479", "F -0.386 -0.177 2.343", "F 0.045 -2.444 2.742", "F 1.232 -2.770 0.744", "F -1.683 2.442 -0.634", "O 2.033 1.852 0.042", "O -0.311 2.315 1.328", "O 0.421 1.472 -2.191", "H -1.446 -1.768 -2.000", "H -0.678 -3.110 -1.124", "H 0.311 -1.769 -1.729", "H -1.857 -1.510 0.476", "H -0.921 -0.178 -0.149", "H -0.405 1.765 -1.753", "H 2.151 0.976 0.451", "H 1.560 1.669 -0.806", "H -1.122 2.382 0.241", "H 0.600 2.264 0.928", "H 0.291 0.525 -2.354", "H -0.425 1.433 1.754"], "saddle 2": ["C -1.590 2.429 -0.825", "C -1.807 1.800 0.558", "Si -1.028 0.110 0.877", "F -1.495 -0.069 2.489", "F 0.516 0.640 1.425", "F -2.298 -0.901 0.401", "F -0.106 -1.857 1.324", "F -0.290 -0.192 -0.641", "O 1.918 -2.407 0.262", "O 0.928 -2.035 -2.191", "O 3.025 -0.036 0.721", "H -2.081 3.413 -0.914", "H -0.519 2.578 -1.039", "H -1.991 1.790 -1.629", "H -1.433 2.491 1.335", "H -2.891 1.707 0.752", "H 0.354 -1.369 -1.754", "H 1.669 -2.411 -0.705", "H 0.881 -2.136 0.815", "H 3.305 0.434 -0.079", "H 0.325 -2.728 -2.503", "H 2.470 -1.579 0.384", "H 2.136 0.328 0.938"], "intermediate 2": ["C 0.388 -3.377 1.103", "C -0.027 -2.359 0.033", "Si 0.840 -0.648 0.028", "F 1.899 -0.925 1.345", "F 1.555 1.009 -0.042", "F -0.173 -0.109 -1.312", "F 2.071 -1.098 -1.087", "F -0.330 0.055 1.149", "O -1.363 2.444 1.583", "O -0.993 2.165 -2.368", "O 0.214 3.096 -0.318", "H 0.218 -2.990 2.122", "H -0.173 -4.325 1.020", "H 1.459 -3.629 1.034", "H 0.119 -2.811 -0.965", "H -1.116 -2.185 0.109", "H -0.706 1.256 -2.101", "H -0.288 2.876 -1.188", "H -1.073 1.502 1.489", "H -0.566 2.337 -3.222", "H -2.304 2.452 1.349", "H -0.476 2.979 0.437", "H 0.825 2.285 -0.197"], "saddle 3": ["C -1.202 -0.435 -1.257", "C -0.317 -1.467 -0.542", "Si 1.815 -1.067 -0.209", "F 2.089 -2.715 -0.514", "F 1.852 -0.707 -1.866", "F 3.482 -0.772 -0.086", "F 1.491 0.588 0.136", "F 1.750 -1.413 1.469", "O 0.116 2.806 -0.454", "O -1.415 2.033 1.659", "O -0.599 -0.435 1.823", "H -1.731 0.219 -0.545", "H -0.601 0.217 -1.909", "H -1.970 -0.914 -1.888", "H 0.110 -2.140 -1.294", "H -0.940 -2.180 0.034", "H -2.361 2.065 1.445", "H -0.952 2.403 0.863", "H -0.347 2.726 -1.302", "H 0.652 1.986 -0.379", "H -0.909 0.530 1.751", "H 0.243 -0.443 2.315", "H -0.256 -0.886 0.750"], "the products' complex": ["C -0.388 2.298 0.353", "C -1.513 1.280 0.526", "Si 0.688 -0.506 -2.482", "F 1.630 -1.242 -3.602", "F -0.623 -1.443 -2.973", "F -0.099 0.845 -2.966", "F 2.006 0.439 -2.004", "F -1.064 -2.571 0.123", "O 1.905 -0.416 1.219", "O 0.533 -1.122 -0.940", "O -0.014 -1.828 2.609", "H -0.088 2.734 1.320", "H 0.507 1.837 -0.093", "H -0.692 3.129 -0.305", "H -2.411 1.742 0.967", "H -1.808 0.839 -0.440", "H -0.413 -1.968 -0.382", "H 1.254 -0.850 1.824", "H 1.807 0.534 1.383", "H -1.208 0.451 1.184", "H 1.134 -0.784 -0.215", "H -0.499 -2.141 1.818", "H -0.645 -1.257 3.074"], "saddle 4": ["C -1.527 -1.342 -2.046", "C -1.232 -1.582 -0.563", "Si 0.617 -1.581 0.346", "F 1.205 -3.094 0.471", "F 1.677 -0.532 1.008", "F -0.228 -1.677 1.778", "F 1.264 -1.336 -1.162", "F -0.739 0.849 0.041", "O 1.252 2.250 -1.109", "O 1.946 3.177 1.482", "O -0.316 1.814 2.526", "H -0.638 -1.516 -2.667", "H -1.866 -0.309 -2.216", "H -2.324 -2.019 -2.388", "H -2.124 -1.495 0.076", "H -0.974 -2.655 -0.430", "H -0.836 -0.380 -0.177", "H 1.891 1.611 -1.460", "H 0.518 1.699 -0.753", "H 1.812 2.904 0.549", "H 1.202 2.739 1.949", "H -0.518 1.406 1.653", "H -0.061 1.069 3.091"]}, "run_times": ["search by a learned potential (OrbMol-v2) plus a model of solvation, 3 runs (11 to 23 atoms): 17 to 950 s each on 16 vCPUs (AMD EPYC).", "convergence of saddles, with the descents to their ends, by B3LYP-D4 in C-PCM water, in PySCF, 6 runs (23 atoms): 554 to 666 s each on 8 vCPUs (AMD EPYC, Intel Xeon).", "relaxation of the lowest candidates by B3LYP-D4 in C-PCM water, in PySCF, 4 runs (23 atoms): 352 to 679 s each on 8 vCPUs (AMD EPYC, Intel Xeon).", "vibrations by B3LYP-D4 in C-PCM water, in PySCF, 8 runs (23 atoms): 377 to 582 s each on 16 vCPUs (AMD EPYC, Intel Xeon).", "def2-TZVPD single points in PySCF, in four functionals in SMD water, and in ωB97M-V also in C-PCM and a vacuum, 14 runs (2 to 23 atoms): 11 to 957 s each on 4 vCPUs (AMD EPYC, Intel Xeon).", "relaxation of the lowest candidates by B3LYP-D4 in C-PCM water, in PySCF, 5 runs (2 to 12 atoms): 12 to 105 s each on 4 vCPUs (AMD EPYC, Intel Xeon).", "vibrations by B3LYP-D4 in C-PCM water, in PySCF, 5 runs (2 to 12 atoms): 7 to 189 s each on 4 vCPUs (AMD EPYC, Intel Xeon).", "search by a learned potential (OrbMol-v2) plus a model of solvation, 3 runs (2 to 8 atoms): 11 to 22 s each on 4 vCPUs (AMD EPYC, Intel Xeon)."]}